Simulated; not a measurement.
{"formula": "Ti8CN4", "space_group": "R-3m", "property": "optical response and colour of a metal", "method": {"name": "r²SCAN", "program": "dft", "known_error": "In our tests on 21 metals, its reflectance near 633 nm missed the measured one by 4 percentage points in the median, but by 19 to 28 in copper, TiN and AuAl₂, and in an earlier test by 38 in VN."}, "notes": ["The spectrum is that of independent particles, without local fields or spin–orbit coupling. The free electrons' damping isn't calculated, but taken as 0.1 eV. The transitions between bands are smeared by 0.1 eV, and their lifetimes, which would smooth peaks and dips, are left out.", "A reflectance is a flat surface's at normal incidence, and the colour is that of its mirror reflection in daylight. They and ε are means over polarisations. The film is free-standing and has that mean ε, and the sunlight is AM1.5G. The sphere is far smaller than the wavelength, and a value for a range is a mean over photon energy.", "The lowest plasmon is taken as the first energy at which ε₁ rises through zero with an ε₂ under 2, or under 5 if that zero is sharp. The strongest peak of energy loss can lie far higher. Over 8 eV ε₁ often grazes zero, so the plasmon can be many eV wide, and another zero could have counted. Its energy hasn't been tested against measurement."], "structure": {"cell": {"a": 5.98, "c": 14.677}, "sites": [["Ti", "6c", 0, 0, 0.2457], ["Ti", "18h", 0.1637, 0.8363, 0.0871], ["C", "3a", 0, 0, 0], ["N", "3b", 0, 0, 0.5], ["N", "9d", 0.5, 0, 0.5]], "relaxed_in": "r²SCAN", "starting_structure": "a calculated one from the Alexandria database"}, "values": {"unscreened_plasma_energy_of_free_electrons_eV": 3.29, "least_unscreened_plasma_energy_over_polarisations_eV": 2.88, "polarisation_of_plasmon_and_onset": "across c", "lowest_plasmon_eV": 14.67, "interband_onset_eV": null, "reflectance_percent": {"450 nm": 52, "550 nm": 52, "633 nm": 52, "650 nm": 53}, "permittivity_at_633_nm": {"ε1": 1.1, "ε2": 20}, "interband_ε2": {"0.5 eV": 39, "0.75 eV": 49, "1 eV": 37, "1.25 eV": 25, "1.5 eV": 22, "2 eV": 20, "3 eV": 12, "5 eV": 7.8}, "colour_CIELAB": {"L*": 77, "a*": 0, "b*": 0, "C*": 0}, "sunlight_absorbed_by_an_opaque_piece_percent": 44, "daylight_through_a_10_nm_film_percent": 24, "width_of_hyperbolic_range_eV": 0.0, "absorption_of_a_small_sphere_in_water_um2_per_um3": {"400 to 700 nm": 16, "700 to 1350 nm": 5.3}, "mean_interband_ε2_from_800_to_2500_nm": 35}, "ground_state": {"method": "r²SCAN", "program": "dft", "energy_above_hull_meV_per_atom": 31, "magnetic_order": "none"}, "notes_on_the_results": {"notes": ["The free electrons' plasma energy is 3.29 eV (3.5 across c and 2.9 along c). The plasmon is given for light polarised across c, where the crystal conducts best. That polarisation's ε₁ first rises through zero at 0.58 eV, but with an ε₂ of 46 that is too damped to count as a plasmon. The lowest zero that is sharp, or has little loss, is the plasmon at 14.67 eV.", "Up to 8 eV, the mean ε₂ of the transitions between bands has a local peak of 8.6 at 6.4 eV. For light polarised across c, the ε₂ of the transitions between bands is already over 1 at 0.3 eV, the lowest energy that is looked at, so no onset is given. A clear window, in which it stays under 1 just above the plasmon, is looked for only where the plasmon lies under 5 eV.", "At 633 nm, depending on the polarisation, it reflects 50% across c and 57% along c, a contrast of 6 points by the unrounded values.", "The absorption of a small sphere of it in water has no strong, clear peak between 0.5 and 5 eV, but rises to 55 μm² per μm³ by 5 eV. The sphere's plasmon needs ε₁ near −3.5 and a small ε₂.", "From 0.84 eV to 1.43 eV, ε₁ is negative for one polarisation and positive for another, and that is the widest of several such stretches. But to count as hyperbolic it has to be larger in size than ε₂ in both, and no such range is 0.05 eV wide. Within that stretch it comes nearest at 1.27 eV, where ε is −4.1 + 25i across c and 4.0 + 25i along c."]}, "run_times": {"this_property": ["r²SCAN single point with independent-particle optics (13 atoms, 432 k-points, 90 empty bands): 16 min on 4 vCPUs (AMD EPYC)."]}}